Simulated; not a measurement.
{"formula": "Bi2Mo2O9", "space_group": "P2_1/c", "property": "the electronic and static permittivities, Born charges and optical vibrations at Γ", "method": {"name": "the dielectric response, starting from the crystal as relaxed in PBE+U (U = 4.38 eV on Mo)", "program": "our DFT code", "run_in": "PBE+U", "as_run": ["Our DFT code calculated the response to a field and the vibrations at Γ by perturbation theory in PBE+U, for the relaxed crystal."], "by_quantity": ["birefringence: PBE+U, of the electrons alone, at long wavelengths; in size", "refractive index: PBE+U, of the electrons alone, at long wavelengths"], "in_general": "Perturbation theory gives the electronic permittivity and, except in most magnets, the Born charges. Where it can't take the ground state's functional, another stands in. Harmonic vibrations give the ions' part. Against measurements, r²SCAN's electronic permittivity was typically 5% off (HSE06's 2%), at worst 31% high or 66% low, and the top frequency 3%. Across 120 crystals, r²SCAN's static permittivity was typically 4% off below 20, and 21% above. Our DFT code gives the electrons' response and force constants. A repeat uses VASP. Our own scripts take slopes where runs give only forces or Berry phases, impose symmetry and sum rules, find the modes, and apply Gonze and Lee's formulas."}, "notes": ["Our DFT code calculated the response to a field and the vibrations at Γ by perturbation theory in PBE+U, for the relaxed crystal."], "caution": "Some of these results are doubtful; see the notes after them.", "values": {"electronic_permittivity": 5.17, "static_permittivity": null, "refractive_index": 2.275, "birefringence": 0.04, "lowest_optical_vibration_at_Γ_in_cm⁻¹": 29, "highest_vibration_at_Γ_without_the_longitudinal_shift_in_cm⁻¹": 898, "highest_vibration_at_Γ_with_the_longitudinal_shift_in_cm⁻¹": 901}, "structure": {"cell": {"a": 12.036, "b": 10.994, "c": 17.093, "beta": 134.5}, "sites": [["Bi", "4e", 0.002, 0.1238, 0.2424], ["Bi", "4e", 0.3398, 0.6191, 0.2523], ["Bi", "4e", 0.3451, 0.6248, 0.6055], ["Bi", "4e", 0.3601, 0.1202, 0.5998], ["Mo", "4e", 0.0051, 0.6252, 0.9219], ["Mo", "4e", 0.009, 0.6291, 0.5911], ["Mo", "4e", 0.3262, 0.6231, 0.9171], ["Mo", "4e", 0.3372, 0.1309, 0.9212], ["O", "4e", 0.0766, 0.2426, 0.6763], ["O", "4e", 0.0789, 0.5071, 0.898], ["O", "4e", 0.0878, 0.0073, 0.9045], ["O", "4e", 0.0982, 0.7438, 0.6955], ["O", "4e", 0.1355, 0.204, 0.0333], ["O", "4e", 0.1491, 0.0575, 0.5989], ["O", "4e", 0.1583, 0.568, 0.6026], ["O", "4e", 0.1701, 0.6846, 0.058], ["O", "4e", 0.206, 0.5142, 0.8104], ["O", "4e", 0.2157, 0.2525, 0.8961], ["O", "4e", 0.219, 0.7452, 0.9081], ["O", "4e", 0.2272, 0.0098, 0.8249], ["O", "4e", 0.4249, 0.547, 0.0425], ["O", "4e", 0.4414, 0.0706, 0.0566], ["O", "4e", 0.454, 0.6873, 0.9071], ["O", "4e", 0.4593, 0.1825, 0.9061], ["O", "4e", 0.4661, 0.737, 0.7536], ["O", "4e", 0.4741, 0.0089, 0.7474]], "relaxed_in": "PBE+U (U = 4.38 eV on Mo)", "starting_structure": "a measured one from the Crystallography Open Database"}, "notes_on_the_results": {"notes": ["Electronic permittivity ε∞, with the ions held: 5.24 along b, and from 5.06 to 5.22 in the plane of a and c, with a mean of 5.17. Well below the gap and above the vibrations, the mean gives a refractive index of 2.275, and the birefringence is 0.040.", "Born charges in e, as means over directions, with their range over an element's sites: Bi +4.94 to +6.05, Mo +4.83 to +5.19, O −2.59 to −1.66.", "The static permittivity is too unsure to count as a result. A polar vibration, at 32 cm⁻¹, is too near zero to tell whether the crystal would distort, since for such a vibration a real frequency under 60 cm⁻¹ can't be told from an imaginary one. As calculated, the static permittivity would be 44.8 along b, and from 33.2 to 47.1 in the plane of a and c, with a mean of 41.7. The polar vibrations' mean frequency, weighted by what each adds and taken over inverse squares, is only roughly 58 cm⁻¹.", "Optical vibrations at Γ, without the longitudinal shift, run from 29 to 898 cm⁻¹, and number 309. The lowest one's kinetic energy is 86% Bi, and the highest one's 87% O and 13% Mo. With the field that a long polar wave brings, the highest frequency in any direction is 901 cm⁻¹."], "on_the_method": {"caveats": ["The static permittivity is too unsure to count as a result. A polar vibration, at 32 cm⁻¹, is too near zero to tell whether the crystal would distort, since for such a vibration a real frequency under 60 cm⁻¹ can't be told from an imaginary one."]}}, "run_times": {"this_calculation": ["Our DFT code, PBE+U DFPT Γ-point phonons, permittivity and Born charges with their ground state (104 atoms, 12 k-points): 4.7 h on 32 vCPUs (AMD EPYC)."]}}